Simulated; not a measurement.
{"step": "AlH3(N(CH3)3)* → AlH3* + N(CH3)3*", "face": "NiAl(110)", "about": "Part of a network of reactions for the thermal atomic layer deposition of NiAl on itself. The slab was cut from the crystal at rev-vdW-DF2's lattice (a = 2.881 Å), and is 6.2 Å thick, with its lowest 50% of atoms held and Al and Ni outermost. In rev-vdW-DF2 it had the lowest surface energy of 8 endings of 5 low-index faces that aren't polar, each in its smallest cell, at chemical potentials midway between those of the film's equilibria with its two neighbouring solids. In rev-vdW-DF2's tests of this slab with Cl, CO and an adatom, a finer k-mesh than the energies' moved an energy of adsorption by up to 0.02 eV (1.2%), a wider cell (where the site was the same) by 0.01 eV (1.1%), and more held layers by 0.04 eV (2.9%), where the percentages are of those energies' mean size.", "method": "Plane-wave PAW DFT in our DFT code. rev-vdW-DF2 made the structures and vibrations, from starts that learned potentials proposed, and r²SCAN+rVV10, optB88-vdW and RPBE are single points on those structures. optB88-vdW is close kin to rev-vdW-DF2, so their agreement shows little, and RPBE has no dispersion, so it binds large fragments too weakly. A star marks what is adsorbed. Each fragment is alone in its cell on a clean face, where a film that grows is crowded and rough. Energies are electronic, with no zero-point energy unless they say so. The slab is Al32Ni32, with its lowest 32 atoms held, in a cell of 0.94 nm² by 25 Å, with a dipole correction. Its k-mesh is 2×2 shifted for structures and 3×3 for energies, which are extrapolated from a Gaussian smearing of 0.2 eV. Each energy had a search for lower electronic states. rev-vdW-DF2's also tested for a magnet, and the other methods have spin only where it found one. Wavenumbers are with the slab held still, so by the reduced mass the stretch of a bond to one of its atoms is too low, by up to about half where that atom is much the lighter. Reactants and products are each at their lowest found, and apart, from runs that aren't among those timed here. For a metal complex that any cycle doses, a whole silane, H2, O2, O3 and N2O, that is only among the forms in which it lands from the gas. Free molecules and solids were relaxed in rev-vdW-DF2 too, in cells and meshes of their own, and each method has one cutoff for them and the slab. Atoms count as bonded within 1.22 times the sum of their covalent radii plus 0.1 Å, and hollows of different stacking aren't told apart.", "search": "The learned potential PET-MAD began 18 scans and 40 guesses with the bonds half made, and refined the lowest, which it also tried at 24 other places. Another learned potential climbed from 32 copies of the lowest tops. DFT tried 2 of the lowest paths, and a lower one may exist. Moves between sites and conformers are taken to be faster than the step. One calculator jumped between all these structures, which is the likely cause of any warning on its trajectory's energy.", "known_errors": ["Against 15 barriers of small molecules on Ru, Rh, Ir and NiAl, derived from measurements (three are those of functionals that match molecular beams, one of them RPBE), the mean absolute error was 0.41 eV (46% of the mean size) in rev-vdW-DF2, 0.50 (55%) in r²SCAN+rVV10, 0.35 (39%) in optB88-vdW and 0.16 (18%) in RPBE. On average rev-vdW-DF2 put the 7 from the gas 0.56 eV (77%) too low, the 5 splittings on the surface 0.29 eV (31%) too low and the 3 recombinations 0.28 eV (22%) too high. In rev-vdW-DF2, 29 differences between them of over 0.2 eV (0.87 on average) were 58% off, and 86% had the right sign. So rev-vdW-DF2 missed our pass mark (0.2 eV and 25%, with differences under 50% off and 85% right in sign). RPBE met it. Trends between faces are barely tested. No measured case had a halogen, a precursor or a large ligand, or was on Mo or a silicide.", "In all 26 whole reactions that were checked against tabulated enthalpies (of metal halides, carbonyls and RuO₄), all four methods put the way from the gaseous precursor to the film too far uphill, by a mean 1.6 to 1.9 eV a molecule (47% to 57% of the mean size). Their spread doesn't show this error, and how it's shared among the steps is unknown.", "A random 162 steps were searched again on PET-MAD alone, about three times as hard and from another seed. In rev-vdW-DF2 its top was over 0.1 eV lower (about 14% of a typical barrier) in 24, and that much higher in 11. Only 10 of the lower ones were converged saddles that lead to the products, and those were at most 0.5 eV lower.", "As a test of the program alone, VASP made r²SCAN+rVV10 single points on the same structures for 1099 steps of smaller fragments without spin. Its barriers differed from our DFT code's by a mean 0.004 eV (0.6% of their mean size), and by at most 0.03."], "outcome": "On the lowest proposed path DFT couldn't converge this step's saddle, so the barrier is only an estimate, which may be too high or too low. The top is no stationary point: DFT relaxed it with its reacting coordinates held where PET-MAD's path was highest, and with springs on any other bond within the adsorbate that was about to part. ", "reaction_energy_eV": {"rev-vdW-DF2": 0.21, "r²SCAN+rVV10": 0.3, "optB88-vdW": 0.16, "RPBE": 0.38, "range": "0.22 eV, 84% of their mean size (0.14 eV without RPBE)", "signs": "agree"}, "in_rev-vdW-DF2": {"apart": {"AlH3(N(CH3)3)*": "Al to 2 Al and 2 Ni; H to 1 Ni (×2)", "AlH3*": "Al to 2 Al and 2 Ni; H to 1 Ni; H to 1 Al", "N(CH3)3*": "N to 1 Al"}, "at_the_top": {"bonds_to_the_slab_Å": {"Al1–Ni(s)": [2.36, 2.38], "Al1–Al(s)": [2.84, 2.86], "H16–Ni(s)": [1.53], "H17–Ni(s)": [1.53]}, "own_bonds_Å": {"C2–N6": 1.46, "N6–C7": 1.46, "N6–C11": 1.46, "Al1–H15": 1.58, "Al1–H16": 1.89, "Al1–H17": 1.89}, "bader_charge_e": 0.28, "bader_charges_e": {"Al1": 1.82, "C2": 0.32, "N6": -0.96, "C7": 0.33, "C11": 0.33}, "work_function_eV": {"clean": 4.89, "with_it": 4.45}, "d_band_centre_of_the_bonded_atoms_when_clean_eV": -1.53, "largest_move_of_a_slab_atom_Å": 0.22, "wavenumbers_cm-1": "79i 38i 35 45 62 79 107 178 191 206 267 280 291 297 383 386 415 419 521 785 814 818 1021 1024 1033 1081 1084 1165 1248 1254 1386 1390 1422 1424 1426 1429 1445 1451 1454 1695 1706 1908 2810 2815 2828 2942 2948 2974 2992 2996 3028"}}, "run_times": ["a search for a fragment's poses with the learned potential PET-MAD (81 atoms): 918 s on 16 vCPUs (AMD EPYC).", "a search for a step's saddles with the learned potential PET-MAD (81 atoms): 2,309 s on 16 vCPUs (AMD EPYC).", "rev-vdW-DF2 search for a saddle and its ends in our DFT code, with the learned potential PET-MAD choosing the steps (81 atoms): 1,933 s on 16 vCPUs (AMD EPYC).", "rev-vdW-DF2 relaxation of a slab in our DFT code (64 atoms): 23 s on 16 vCPUs (AMD EPYC).", "rev-vdW-DF2 single point on a slab in our DFT code, with a search for lower electronic states, 3 runs (64 to 81 atoms): 12 to 236 s each on 16 vCPUs (AMD EPYC).", "r²SCAN+rVV10 single point on a slab in our DFT code, with a search for lower electronic states, 2 runs (64 to 81 atoms): 68 to 166 s each on 16 vCPUs (AMD EPYC).", "optB88-vdW single point on a slab in our DFT code, with a search for lower electronic states, 2 runs (64 to 81 atoms): 25 to 44 s each on 16 vCPUs (AMD EPYC).", "RPBE single point on a slab in our DFT code, with a search for lower electronic states, 2 runs (64 to 81 atoms): 17 to 42 s each on 16 vCPUs (AMD EPYC).", "searches for saddles and their ends with a learned potential, and not DFT (81 atoms): 36 s on one shared H100.", "rev-vdW-DF2 force constants of an adsorbate by finite differences in our DFT code, 3 runs (81 atoms): 391 to 533 s each on 16 vCPUs (AMD EPYC)."]}